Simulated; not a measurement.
{"formula": "Ag2GaBS4", "space_group": "I-4", "property": "point defect", "of": {"defect": "Mg on Ga's site"}, "method": {"name": "r²SCAN supercell at one k-point, searched from several starting structures in PBEsol, corrected for its size, and set against HSE06's band edges", "program": "VASP 6.6.1, with our DFT code for the band edges and the permittivity, and pydefect 0.10.1 for the correction", "known_error": "Twenty-four acceptors' levels were 0.26 eV from measured ones on average, and mostly too deep; formation energies were 0.5 eV off for Schottky and Frenkel pairs, nearly all in halides, and a like calculation of neutral oxygen vacancies was 0.8 eV off."}, "notes": ["Charges from +1 to −1 were calculated, in a supercell of 48 atoms whose images lie 10.1 Å apart. There, at one mean-value k-point, away from Γ, VASP relaxed seven defect structures with PBEsol, and then, with r²SCAN, the best at each charge that the defect held. A relaxation stops, often at its first step in the second functional, once it is predicted to gain under 4 meV more in the first or 8 meV in the second, and that gain is counted. One that runs out of steps may have up to 50 meV left. The size correction (after Kumagai and Oba) uses a static permittivity of 9.0 to 9.5 by axis.", "The remaining notes are on the crystal's structure and ground state.", "r²SCAN puts Cu's and Ag's filled d levels too high, so such a compound's gap is typically 0.6 to 1.1 eV too narrow, and can close."], "caution": "Some of these results are doubtful; see the notes after them.", "structure": {"cell": {"a": 5.611, "c": 9.543}, "sites": [["Ag", "2a", 0, 0, 0], ["Ag", "2c", 0, 0.5, 0.25], ["Ga", "2b", 0, 0, 0.5], ["B", "2d", 0, 0.5, 0.75], ["S", "8g", 0.1853, 0.2802, 0.637]], "relaxed_in": "r²SCAN", "starting_structure": "a calculated one from the Alexandria database"}, "values": {"host_band_gap_eV": 2.82, "stable_charges": [0, -1], "transition_levels": [{"charges": "0/-1", "above_valence_band_eV": 0.14, "below_conduction_band_eV": 2.68, "kind": "shallow acceptor"}], "formation_energy_with_fermi_level_at_valence_band_top_eV": {"0": 1.14, "-1": 1.28}, "formation_energy_with_fermi_level_in_mid_gap_eV": -0.13, "growth_for_these_energies": {"favours_the_defect": "most", "chemical_potentials_from_elements_at_0_K_eV": {"Mg": -3.17, "Ga": -2.06}, "in_equilibrium_with": ["the phases into which the crystal would decompose, in its place", "solid AgBS₂ (structure by analogy)", "solid AgGaS₂ from the Materials Project", "solid BS₂", "solid MgS from the Materials Project", "solid Ag₃BS₃ (structure by analogy)"]}}, "ground_state": {"method": "r²SCAN", "program": "our DFT code", "energy_above_hull_meV_per_atom": 20, "magnetic_order": "none"}, "notes_on_the_results": {"notes": ["Aligned by the mean electrostatic potential, HSE06's valence-band top lies 0.51 eV below r²SCAN's, and its conduction-band bottom 0.21 eV above r²SCAN's, whose gap is 2.09 eV with the supercell's settings. Unless it is said below, a deep level stays put while those edges move, so its depth changes by that edge's shift.", "The level (0/−1) is shallow: no deeper state of its hole was found by a search that began in PBEsol, and a hydrogen-like model with a calculated band mass of 0.9 free-electron masses binds it by roughly 0.14 eV.", "At a charge of −1, it has 4 S at 2.38 Å, where Ga had 4 S at 2.29 Å.", "These energies put the crystal 20 meV per atom above its competing phases of other formulas, which is within the functional's error, so it is taken as level with them, which narrows the chemical potentials' range or fixes them.", "With the Fermi level less than 1.54 eV below the conduction-band bottom its energy is below zero, so it would form until it had pushed the Fermi level back.", "Only the nearest neighbours are listed, so longer bonds may be left out. HSE06 often makes so wide a gap too narrow, by a few tenths of an eV or, in the widest, by over 2 eV, so levels may lie further from one edge or both than is given, and one just inside the true gap may be missed. The edges' error also passes into the formation energies of charged states, and of those with a shallow or localised carrier."]}, "run_times": {"this_property": ["Our DFT code, r²SCAN single point (8 atoms, 4×4×4 k-mesh): 8 s on 4 vCPUs (AMD EPYC).", "Our DFT code, HSE06 single point with band energies (8 atoms, 4×4×4 k-mesh, bands at 1 k-point): 25 s on 16 vCPUs (AMD EPYC).", "Our DFT code, r²SCAN single point with band energies (8 atoms, 5×5×5 k-mesh, bands at 4 k-points): 7 s on 4 vCPUs (AMD EPYC).", "Our DFT code, r²SCAN DFPT Γ-point phonons, permittivity and Born charges with their ground state (8 atoms, 5×5×5 k-mesh, further k-points of its own for the field's response): 21 s on 16 vCPUs (AMD EPYC).", "pydefect, finite-size charge corrections, 6 runs: 2 s each on 4 vCPUs (Intel Xeon), summing to 12 s.", "Its runs, timed or not, include those on the perfect crystal, and any on an element, but not those behind its hull of competing phases."]}}